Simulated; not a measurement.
{"material": "amorphous SiO₂/largely crystalline HfO₂ with an oxide layer of 75% Ti and 25% Ho", "family": "dipole layers between amorphous silica and largely crystalline hafnia", "design": {"dopant": "Ho", "codopant": "Ti", "share": 75}, "added_cations_1e14_per_cm2": {"Ho": 1.81, "Ti": 5.44}, "method": "Learned potentials made this structure. NEP89 quenched the two films, and PET-MAD relaxed them, and then, with every mass set to 25 u, melted the middle of the stack at 5000 K, held it at 3200 K for 4.5 ps, cooled it to 1400 K in 9 ps and then to 100 K, and relaxed it. r²SCAN in our DFT code at 500 eV (PAW, Γ point, dipole correction) then relaxed it for up to 12 steps, towards 0.12 eV/Å. Atoms tagged 0 stayed where the potentials put them, and those tagged 2 moved as one body. The undoped stacks' and crystalline oxides' values were calculated beforehand in our DFT code, with the same PAW files. A threshold shift is the vacuum step of a blank, which is the same stack with a layer of HfO₂, less this stack's. The learned potential is poor for open 4f shells, so it melted Y in place of Ho, and only the DFT relaxation tells the two apart. There Ho is trivalent, with its 4f electrons held in the core, so their levels are left out of the gap.", "check_against_measurements": "This method missed its check: for six elements, differences between mean shifts were 0.32 V off, where 0.25 was allowed and predicting no change gives 0.44. That supports a large change's direction, and not its size. The other quantities are unchecked. No measured shift was compared for Ho. Measured with Ti alone, in other stacks: about +0.25 V for 1 nm of its oxide (Maeng et al., Applied Physics Letters 96, 082905, 2010).", "limits": "There is no silicon channel, gate metal or fixed charge, and the layer was put at the interface by hand. The potentials have no explicit long-range electrostatics. PET-MAD's energies favour large dipoles more than r²SCAN's do, so it probably exaggerates differences between layers. The slab's free faces can set its gap. The melt's height is fixed by an assumed volume for each oxide, which the added thickness mostly repeats.", "note": "This is one small glass. Its step scatters from glass to glass by 0.6 to 1.2 V, depending on the layer, so only the mean of many is a prediction. A state's shares are as our DFT code divides it among the atoms, and another division would give other shares.", "caution": "Some of these results are doubtful; see the notes after them.", "zero_of_the_shifts": "The blank only adds HfO₂ to HfO₂, which should shift nothing, yet its vacuum step lies 0.26 ± 0.05 V from that of the stack with no layer, for an unknown cause. So the zero of these shifts is unsure by about that much, and those from the blank were mostly more negative than the measured ones. This layer's mean shift is negative from the blank and positive from the stack with no layer, so the calculation doesn't show which way it moves a threshold.", "threshold_shift_of_all_cells_V": {"mean": -0.212, "standard_error": 0.063, "cells": 127, "mean_from_the_stack_with_no_layer": 0.057}, "r2SCAN": {"vacuum_step_hafnia_less_silica_eV": -0.701, "slab_gap_eV": 2.817, "highest_filled_state_shares": {"O": 0.95, "Si": 0.0, "Hf": 0.05, "Ti": 0.0, "Ho": 0.0}, "lowest_empty_state_shares": {"O": 0.19, "Si": 0.0, "Hf": 0.02, "Ti": 0.79, "Ho": 0.0}, "threshold_shift_V": -0.033, "largest_force_left_eV_per_angstrom": 1.372, "dopants": {"Ho": {"effective_coordination_number": 6.25, "oxygen_bond_angstrom": 2.322, "share_of_its_oxygens_on_Si": 0.82, "share_of_its_oxygens_on_Hf": 0.18}, "Ti": {"effective_coordination_number": 4.68, "oxygen_bond_angstrom": 1.903, "share_of_its_oxygens_on_Si": 0.39, "share_of_its_oxygens_on_Hf": 0.61}}, "Si_O_Si_bridges": 40, "oxygens_on_one_Si": 16, "O_O_bonds": 0}, "structure_from_the_learned_potentials": {"cell_angstrom": [10.5, 10.5, 29.0], "elements": "O O Si O O O O O O O Si O O O Si Si O O Si Si O O Si Si O O Si O Si Si O Si Si Si Si Si O Si Si O Si O Si O O O O O Si O O O O O O Si O O O O O O O Si O O Si O O O O O O Hf Hf Hf O O O Hf O O O O O Hf O O O Hf Hf Hf O O O Hf O O O O O Hf O O O O O O O Hf O O O O Hf O Hf O O Hf Hf O O O Hf O O O O O Hf O Hf Hf Hf Hf O Hf O O O Hf O Hf O Ti O Ti Ti Ti O Ho O O O Ti O O O O O O O Ti Ho O O", "tags": "10100010110100101111011010000011100011111111101011110000100000100001011122112221211122111112122221211212212122121111121221112222222111121112222111111111111111111111111", "positions_angstrom": [[8.82, 9.053, 10.203], [10.096, 2.97, 6.29], [0.968, 10.251, 11.483], [10.276, 7.886, 8.413], [8.275, 9.634, 7.77], [0.673, 5.413, 7.531], [7.512, 3.532, 10.494], [6.567, 9.819, 5.625], [1.098, 6.227, 9.983], [0.679, 1.249, 12.164], [7.968, 6.648, 6.639], [5.129, 1.126, 15.631], [10.433, 0.871, 7.834], [6.603, 4.826, 8.631], [7.078, 8.249, 16.205], [10.237, 1.318, 6.28], [1.571, 3.387, 17.542], [7.929, 0.146, 12.212], [7.944, 10.388, 10.601], [2.108, 5.264, 10.822], [8.426, 7.992, 5.783], [3.377, 2.108, 11.4], [3.556, 0.687, 12.128], [3.906, 7.888, 8.189], [3.238, 6.208, 11.473], [9.047, 0.356, 5.655], [1.273, 0.52, 8.665], [5.052, 3.951, 6.809], [8.095, 9.594, 6.157], [8.754, 8.41, 8.721], [5.085, 4.449, 11.069], [5.238, 9.142, 10.747], [3.14, 2.694, 9.879], [2.573, 0.771, 6.125], [4.541, 2.48, 7.26], [5.128, 10.182, 6.29], [2.531, 10.023, 11.743], [0.475, 3.004, 12.268], [0.502, 8.244, 13.696], [8.313, 7.165, 16.256], [6.484, 4.756, 10.279], [5.324, 8.079, 11.947], [3.512, 1.2, 15.313], [2.712, 4.224, 9.744], [1.496, 4.238, 11.985], [2.347, 10.496, 7.561], [4.962, 0.051, 11.657], [4.578, 6.407, 8.04], [8.856, 2.86, 9.944], [9.856, 3.132, 11.163], [6.716, 6.156, 11.07], [8.513, 1.251, 9.858], [7.896, 7.128, 8.208], [5.435, 1.147, 6.972], [3.135, 2.264, 6.464], [9.962, 4.317, 7.252], [6.517, 9.808, 10.003], [4.354, 2.448, 8.866], [2.32, 7.533, 7.95], [6.473, 6.124, 6.282], [8.878, 5.3, 6.529], [1.109, 0.936, 5.444], [4.171, 8.599, 9.646], [0.96, 6.769, 8.425], [9.624, 3.639, 8.699], [4.681, 8.892, 7.175], [5.628, 5.337, 7.432], [1.85, 1.842, 9.377], [3.78, 10.468, 5.366], [0.131, 9.194, 12.381], [7.116, 9.164, 14.917], [0.8, 10.081, 9.896], [5.876, 5.731, 21.624], [7.131, 2.229, 23.205], [8.461, 3.809, 17.955], [5.886, 2.186, 19.445], [8.599, 5.733, 21.81], [5.876, 2.23, 21.623], [5.839, 0.48, 23.58], [5.465, 5.301, 15.759], [5.837, 7.486, 23.579], [10.004, 9.51, 17.752], [10.148, 7.25, 19.865], [1.232, 5.331, 15.101], [0.584, 3.982, 23.571], [9.715, 7.482, 22.098], [4.87, 9.344, 17.952], [7.188, 3.776, 19.584], [7.366, 7.636, 19.73], [1.256, 9.079, 16.808], [8.74, 0.514, 18.395], [7.133, 9.228, 23.205], [4.64, 0.428, 19.944], [3.351, 2.232, 21.819], [5.879, 9.227, 21.622], [9.713, 3.982, 22.097], [0.585, 0.481, 23.572], [2.558, 6.105, 18.63], [8.601, 9.231, 21.811], [7.183, 0.435, 19.687], [8.184, 5.758, 18.443], [4.463, 7.484, 22.109], [5.615, 3.569, 14.698], [8.28, 7.48, 23.628], [3.025, 3.982, 23.631], [6.974, 4.172, 16.593], [5.837, 3.984, 23.58], [2.052, 0.932, 19.08], [8.278, 3.982, 23.624], [1.876, 9.23, 23.205], [9.98, 4.136, 19.742], [0.583, 7.481, 23.572], [9.871, 0.719, 19.993], [2.487, 8.964, 18.368], [6.407, 5.726, 19.598], [4.561, 6.054, 13.956], [0.717, 2.347, 19.458], [0.627, 5.726, 21.615], [2.66, 2.553, 15.198], [1.877, 5.729, 23.204], [7.132, 5.732, 23.205], [7.213, 1.94, 17.656], [5.144, 5.579, 18.026], [0.208, 1.538, 15.852], [9.714, 0.482, 22.099], [3.348, 9.234, 21.819], [3.024, 0.482, 23.634], [3.349, 5.733, 21.818], [0.624, 2.23, 21.617], [8.28, 0.48, 23.626], [4.465, 0.482, 22.11], [1.948, 7.522, 13.608], [8.942, 7.641, 18.302], [3.944, 7.482, 17.878], [6.097, 9.211, 19.541], [4.465, 3.984, 22.108], [7.672, 1.529, 14.697], [3.396, 4.157, 18.34], [4.793, 7.474, 19.855], [0.626, 9.227, 21.617], [8.597, 2.231, 21.811], [1.878, 2.231, 23.203], [3.023, 7.482, 23.632], [0.87, 5.636, 19.617], [2.728, 7.664, 16.123], [4.989, 6.158, 12.013], [0.009, 2.981, 13.796], [0.953, 3.13, 15.782], [2.747, 6.346, 14.805], [3.498, 0.276, 18.359], [7.455, 9.114, 17.631], [9.717, 0.852, 14.088], [5.694, 7.376, 16.338], [9.932, 7.094, 14.076], [4.727, 3.961, 19.975], [6.507, 2.443, 15.766], [3.587, 5.098, 16.241], [3.707, 0.671, 13.738], [2.797, 0.163, 16.377], [2.06, 3.915, 19.904], [0.236, 7.095, 17.119], [9.693, 4.434, 16.323], [4.327, 2.215, 18.062], [10.072, 6.117, 15.683], [6.254, 0.066, 13.676], [9.719, 2.215, 18.045], [0.472, 9.408, 14.87]]}, "structure_after_r2SCAN": {"cell_angstrom": [10.5, 10.5, 29.0], "elements": "O O Si O O O O O O O Si O O O Si Si O O Si Si O O Si Si O O Si O Si Si O Si Si Si Si Si O Si Si O Si O Si O O O O O Si O O O O O O Si O O O O O O O Si O O Si O O O O O O Hf Hf Hf O O O Hf O O O O O Hf O O O Hf Hf Hf O O O Hf O O O O O Hf O O O O O O O Hf O O O O Hf O Hf O O Hf Hf O O O Hf O O O O O Hf O Hf Hf Hf Hf O Hf O O O Hf O Hf O Ti O Ti Ti Ti O Ho O O O Ti O O O O O O O Ti Ho O O", "tags": "10100010110100101111011010000011100011111111101011110000100000100001011122112221211122111112122221211212212122121111121221112222222111121112222111111111111111111111111", "positions_angstrom": [[8.741, 9.019, 10.211], [10.096, 2.97, 6.29], [0.991, 10.353, 11.415], [10.276, 7.886, 8.413], [8.275, 9.634, 7.77], [0.673, 5.413, 7.531], [7.384, 3.278, 10.364], [6.567, 9.819, 5.625], [1.102, 6.253, 9.985], [0.656, 1.342, 12.056], [7.968, 6.648, 6.639], [5.385, 1.61, 15.309], [10.433, 0.871, 7.834], [6.603, 4.826, 8.631], [7.686, 8.716, 15.818], [10.237, 1.318, 6.28], [1.948, 3.638, 17.215], [7.951, 0.292, 12.077], [7.978, 10.452, 10.494], [2.122, 5.283, 10.803], [8.426, 7.992, 5.783], [3.47, 2.143, 11.373], [3.637, 0.714, 12.071], [3.906, 7.888, 8.189], [3.277, 6.192, 11.447], [9.047, 0.356, 5.655], [1.273, 0.52, 8.665], [5.052, 3.951, 6.809], [8.095, 9.594, 6.157], [8.754, 8.41, 8.721], [5.033, 4.457, 10.922], [5.315, 9.218, 10.606], [3.144, 2.719, 9.87], [2.573, 0.771, 6.125], [4.541, 2.48, 7.26], [5.128, 10.182, 6.29], [2.544, 10.123, 11.699], [0.441, 3.058, 12.261], [0.624, 8.295, 13.516], [8.904, 7.649, 16.01], [6.494, 4.621, 10.255], [5.577, 8.025, 11.622], [3.757, 1.589, 15.109], [2.66, 4.226, 9.704], [1.476, 4.259, 11.944], [2.347, 10.496, 7.561], [5.022, -0.0, 11.67], [4.578, 6.407, 8.04], [8.879, 2.849, 9.942], [9.707, 3.275, 11.275], [6.886, 5.904, 11.158], [8.728, 1.224, 9.777], [7.896, 7.128, 8.208], [5.435, 1.147, 6.972], [3.135, 2.264, 6.464], [9.962, 4.317, 7.252], [6.512, 10.019, 9.854], [4.354, 2.448, 8.866], [2.32, 7.533, 7.95], [6.473, 6.124, 6.282], [8.878, 5.3, 6.529], [1.109, 0.936, 5.444], [4.156, 8.689, 9.598], [0.96, 6.769, 8.425], [9.624, 3.639, 8.699], [4.681, 8.892, 7.175], [5.628, 5.337, 7.432], [1.862, 1.819, 9.414], [3.78, 10.468, 5.366], [0.102, 9.366, 12.351], [7.996, 9.832, 14.682], [0.795, 10.05, 9.86], [6.235, 6.183, 21.288], [7.49, 2.681, 22.869], [8.797, 4.189, 17.655], [6.241, 2.606, 19.089], [8.958, 6.185, 21.474], [6.236, 2.682, 21.287], [6.198, 0.932, 23.244], [5.86, 5.844, 15.495], [6.196, 7.938, 23.243], [10.345, 9.794, 17.564], [10.464, 7.713, 19.689], [1.615, 5.776, 14.958], [0.943, 4.434, 23.236], [10.074, 7.933, 21.762], [5.202, 9.691, 17.616], [7.54, 4.161, 19.262], [7.703, 8.033, 19.464], [1.529, 9.694, 16.494], [9.097, 0.891, 18.046], [7.492, 9.68, 22.869], [5.006, 0.846, 19.598], [3.71, 2.684, 21.483], [6.238, 9.678, 21.286], [10.072, 4.433, 21.761], [0.944, 0.933, 23.236], [2.966, 6.52, 18.453], [8.96, 9.682, 21.475], [7.534, 0.851, 19.295], [8.497, 6.134, 18.118], [4.822, 7.936, 21.774], [5.861, 4.061, 14.432], [8.639, 7.932, 23.292], [3.384, 4.434, 23.296], [7.363, 4.637, 16.242], [6.196, 4.436, 23.244], [2.447, 1.416, 18.859], [8.637, 4.433, 23.288], [2.235, 9.682, 22.869], [10.315, 4.549, 19.338], [0.942, 7.933, 23.236], [10.189, 1.223, 19.618], [2.764, 9.397, 18.138], [6.763, 6.135, 19.284], [4.756, 6.401, 13.745], [1.069, 2.794, 19.134], [0.986, 6.177, 21.28], [2.735, 2.796, 14.91], [2.236, 6.181, 22.868], [7.491, 6.183, 22.869], [7.615, 2.376, 17.311], [5.669, 6.291, 17.621], [0.564, 1.234, 15.696], [10.073, 0.934, 21.763], [3.708, 9.686, 21.483], [3.384, 0.934, 23.298], [3.708, 6.185, 21.482], [0.983, 2.681, 21.281], [8.639, 0.932, 23.291], [4.824, 0.934, 21.774], [2.156, 7.836, 13.343], [9.289, 8.01, 18.1], [4.208, 7.878, 17.614], [6.452, 9.597, 19.205], [4.824, 4.436, 21.772], [7.866, 1.967, 14.35], [3.722, 4.553, 18.011], [5.096, 7.947, 19.568], [0.985, 9.679, 21.281], [8.956, 2.682, 21.475], [2.237, 2.683, 22.868], [3.382, 7.934, 23.296], [1.156, 6.142, 19.216], [2.98, 8.173, 15.882], [5.104, 6.192, 11.862], [0.105, 2.946, 13.831], [1.0, 3.052, 15.713], [3.042, 6.796, 14.603], [3.781, 0.496, 18.156], [7.808, 9.496, 17.334], [9.75, 0.73, 13.937], [6.319, 7.892, 15.552], [10.169, 7.048, 13.817], [5.097, 4.494, 19.596], [6.792, 2.941, 15.444], [3.971, 5.65, 16.098], [3.836, 0.768, 13.665], [3.158, 0.583, 16.253], [2.37, 4.372, 19.538], [0.556, 6.977, 17.291], [10.067, 4.592, 15.98], [4.764, 2.759, 17.69], [10.464, 6.327, 15.569], [6.429, 0.384, 13.603], [10.162, 2.594, 17.539], [0.526, 9.346, 14.778]]}, "notes_on_the_results": {"known_limit": "Where our DFT code holds a lanthanide's 4f shell in the core, it uses pslibrary's PAW files with an added f projector. That projector was set by agreement with VASP, so a repeat in VASP isn't wholly independent. "}, "run_times": ["melt and quench of 2 cells with the learned potential PET-MAD, 64 runs (167 atoms): 1,998 to 6,622 s each on 4 vCPUs (AMD EPYC, Intel Xeon).", "r²SCAN relaxation in our DFT code, 128 runs (167 atoms): 124 to 1,223 s each on 16 vCPUs (AMD EPYC, Intel Xeon).", "HSE06 single point in our DFT code, 4 runs (167 atoms): 518 to 1,206 s each on 16 vCPUs (AMD EPYC, Intel Xeon)."]}